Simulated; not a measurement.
{"material": "amorphous SiO₂/largely crystalline HfO₂ with an oxide layer of 50% Al and 50% Mg", "family": "dipole layers between amorphous silica and largely crystalline hafnia", "design": {"dopant": "Al", "codopant": "Mg", "share": 50}, "added_cations_1e14_per_cm2": {"Al": 3.63, "Mg": 3.63}, "method": "Learned potentials made this structure. NEP89 quenched the two films, and PET-MAD relaxed them, and then, with every mass set to 25 u, melted the middle of the stack at 5000 K, held it at 3200 K for 4.5 ps, cooled it to 1400 K in 9 ps and then to 100 K, and relaxed it. r²SCAN at 500 eV (PAW, Γ point, dipole correction) then relaxed it for up to 12 steps, towards 0.12 eV/Å. Atoms tagged 0 stayed where the potentials put them, and those tagged 2 moved as one body. The undoped stacks' and crystalline oxides' values were calculated beforehand in the DFT code, with the same PAW files. A threshold shift is the vacuum step of a blank, which is the same stack with a layer of HfO₂, less this stack's.", "check_against_measurements": "This method missed its check: for six elements, differences between mean shifts were 0.32 V off, where 0.25 was allowed and predicting no change gives 0.44. That supports a large change's direction, and not its size. The other quantities are unchecked. Measured with Al alone, in other stacks: +40 mV for each 10¹⁴/cm² (Suarez-Segovia et al., IEEE Electron Device Letters), and +0.12 V for 0.56 nm of its oxide (Zheng et al., IEEE Transactions on Electron Devices, 2022).", "limits": "There is no silicon channel, gate metal or fixed charge, and the layer was put at the interface by hand. The potentials have no explicit long-range electrostatics. PET-MAD's energies favour large dipoles more than r²SCAN's do, so it probably exaggerates differences between layers. The slab's free faces can set its gap. The melt's height is fixed by an assumed volume for each oxide, which the added thickness mostly repeats.", "note": "This is one small glass. Its step scatters from glass to glass by 0.6 to 1.2 V, depending on the layer, so only the mean of many is a prediction. A state's shares are as the DFT code divides it among the atoms, and another division would give other shares.", "zero_of_the_shifts": "The blank only adds HfO₂ to HfO₂, which should shift nothing, yet its vacuum step lies 0.26 ± 0.05 V from that of the stack with no layer, for an unknown cause. So the zero of these shifts is unsure by about that much, and those from the blank were mostly more negative than the measured ones.", "threshold_shift_of_all_cells_V": {"mean": -0.264, "standard_error": 0.083, "cells": 128, "mean_from_the_stack_with_no_layer": 0.0}, "r2SCAN": {"vacuum_step_hafnia_less_silica_eV": -2.34, "slab_gap_eV": 3.759, "highest_filled_state_shares": {"O": 0.95, "Si": 0.02, "Hf": 0.0, "Mg": 0.01, "Al": 0.01}, "lowest_empty_state_shares": {"O": 0.4, "Si": 0.0, "Hf": 0.6, "Mg": 0.0, "Al": 0.0}, "threshold_shift_V": 0.395, "largest_force_left_eV_per_angstrom": 0.275, "dopants": {"Al": {"effective_coordination_number": 3.89, "oxygen_bond_angstrom": 1.775, "share_of_its_oxygens_on_Si": 0.47, "share_of_its_oxygens_on_Hf": 0.6}, "Mg": {"effective_coordination_number": 4.13, "oxygen_bond_angstrom": 2.023, "share_of_its_oxygens_on_Si": 0.79, "share_of_its_oxygens_on_Hf": 0.21}}, "Si_O_Si_bridges": 41, "oxygens_on_one_Si": 14, "O_O_bonds": 0}, "structure_from_the_learned_potentials": {"cell_angstrom": [10.5, 10.5, 28.0], "elements": "O O O O O Si Si O Si Si Si Si O O O O O O Si O O O Si O Si Si O Si Si O O O O O O Si O O O O Si O O O O Si Si Si O O O Si Si Si O O O O O O O Si O O O Si O O Si Si O O Hf Hf O Hf Hf O Hf O O O O O Hf O O O O Hf O O Hf Hf Hf Hf Hf O Hf O O Hf Hf O O O O O O O O Hf O O Hf O Hf O O O O O Hf O O Hf O O O O O Hf O O O O Hf O Hf O O O Hf O Mg Al Al O O O O Mg O O Mg Al O O Al O O Mg", "tags": "111000101010110100111100010011000101110011101011010100111101110001110000212121122211121111122121111122212111222222222221211111122122211121121222111111111111111111", "positions_angstrom": [[6.319, 1.912, 11.919], [1.613, 7.68, 9.92], [8.306, 6.92, 12.336], [3.056, 2.138, 5.142], [9.836, 2.84, 7.434], [6.588, 8.017, 8.391], [9.94, 6.792, 11.988], [6.633, 6.939, 7.187], [2.985, 8.278, 9.295], [5.746, 5.693, 6.699], [4.836, 3.752, 13.486], [9.728, 3.36, 5.88], [9.392, 9.563, 10.319], [0.418, 0.46, 11.876], [7.892, 8.933, 8.237], [3.71, 9.915, 13.054], [4.562, 0.267, 6.309], [6.863, 2.815, 7.374], [6.919, 6.494, 11.198], [8.819, 5.461, 15.408], [4.223, 2.76, 14.581], [6.721, 7.373, 9.857], [1.737, 2.535, 5.975], [1.404, 1.349, 7.051], [3.181, 6.99, 6.554], [0.345, 7.003, 9.192], [0.522, 5.616, 8.384], [4.098, 9.515, 7.176], [9.935, 9.671, 11.886], [6.008, 9.624, 11.687], [2.936, 9.624, 8.327], [5.341, 8.984, 8.065], [10.031, 4.957, 6.005], [0.111, 8.234, 12.356], [1.696, 6.51, 6.153], [10.4, 1.81, 11.06], [3.812, 8.681, 10.606], [2.004, 4.281, 19.0], [3.284, 7.019, 8.189], [5.412, 4.876, 8.06], [4.442, 9.859, 11.61], [0.511, 1.738, 9.552], [6.412, 4.003, 13.706], [1.871, 3.975, 6.744], [0.436, 3.185, 11.778], [6.883, 3.196, 5.78], [10.385, 4.063, 13.02], [0.224, 2.541, 15.75], [3.531, 8.483, 6.053], [8.796, 1.816, 11.111], [0.426, 2.668, 5.02], [5.216, 6.709, 13.655], [5.512, 3.273, 8.175], [0.095, 1.511, 8.007], [10.294, 8.215, 8.256], [7.145, 4.983, 10.905], [9.897, 6.517, 10.41], [0.348, 5.673, 12.83], [6.562, 4.777, 5.65], [4.093, 0.834, 10.903], [4.265, 3.362, 12.013], [9.308, 9.44, 8.69], [9.449, 0.382, 7.909], [4.343, 6.039, 5.974], [8.344, 2.953, 5.172], [4.961, 2.172, 11.12], [5.4, 2.792, 9.68], [5.62, 6.864, 12.105], [0.892, 5.282, 6.845], [4.426, 1.811, 5.932], [4.299, 2.592, 7.356], [5.72, 2.302, 5.084], [7.367, 1.769, 22.55], [0.469, 2.905, 18.85], [2.114, 0.626, 22.97], [0.092, 7.762, 18.961], [3.866, 1.776, 22.55], [7.137, 6.564, 17.307], [9.193, 10.346, 17.051], [2.111, 5.879, 22.978], [0.363, 3.029, 20.971], [9.114, 8.319, 22.919], [7.427, 9.266, 17.21], [0.152, 6.176, 17.629], [3.95, 2.6, 18.886], [5.618, 0.625, 22.973], [4.144, 3.817, 17.269], [10.262, 3.566, 16.971], [8.79, 4.187, 13.041], [7.285, 2.782, 18.849], [9.104, 3.852, 19.26], [0.361, 5.554, 21.163], [3.861, 7.029, 22.548], [1.972, 0.296, 17.649], [9.114, 9.687, 21.441], [5.559, 5.416, 17.79], [7.31, 7.996, 18.805], [5.599, 4.127, 19.376], [8.835, 5.304, 17.324], [8.864, 6.718, 19.113], [9.111, 5.877, 22.981], [0.363, 1.772, 22.551], [5.615, 9.69, 21.445], [5.672, 1.584, 19.113], [5.613, 5.881, 22.977], [2.05, 7.042, 19.046], [7.667, 1.246, 17.575], [2.155, 1.74, 19.174], [7.366, 0.304, 21.153], [5.613, 3.068, 22.925], [9.115, 3.064, 22.933], [2.113, 9.693, 21.441], [2.11, 8.32, 22.914], [0.363, 8.28, 20.961], [7.364, 7.026, 22.55], [0.363, 0.307, 21.155], [9.113, 4.436, 21.458], [7.373, 3.027, 20.972], [5.61, 8.322, 22.92], [0.501, 9.134, 17.474], [3.864, 8.281, 20.962], [0.402, 3.356, 14.367], [2.064, 5.727, 17.295], [5.564, 6.825, 19.284], [0.028, 1.046, 18.168], [5.828, 0.143, 17.457], [3.941, 6.628, 17.321], [7.368, 8.276, 20.963], [3.863, 5.554, 21.165], [3.891, 1.067, 17.443], [3.867, 0.307, 21.157], [5.614, 4.442, 21.455], [2.116, 3.067, 22.925], [5.504, 9.373, 19.056], [1.573, 7.081, 15.714], [6.663, 6.667, 14.416], [0.362, 7.028, 22.547], [2.524, 9.578, 19.172], [3.838, 7.962, 18.935], [9.112, 0.621, 22.971], [9.077, 9.309, 19.244], [7.366, 5.553, 21.164], [2.111, 4.44, 21.454], [3.866, 3.029, 20.968], [2.573, 6.164, 14.376], [7.686, 5.124, 14.147], [0.825, 8.621, 15.76], [7.13, 4.043, 17.335], [2.356, 4.664, 15.635], [2.276, 9.716, 15.707], [8.646, 9.82, 12.832], [7.418, 0.372, 11.722], [4.076, 7.649, 14.318], [5.116, 9.881, 15.803], [8.194, 8.351, 14.109], [3.815, 9.427, 14.709], [1.762, 2.115, 16.274], [9.602, 8.931, 15.427], [3.198, 3.15, 15.876], [4.275, 5.317, 13.733], [9.818, 1.223, 15.654], [7.615, 3.328, 11.697]]}, "structure_after_r2SCAN": {"cell_angstrom": [10.5, 10.5, 28.0], "elements": "O O O O O Si Si O Si Si Si Si O O O O O O Si O O O Si O Si Si O Si Si O O O O O O Si O O O O Si O O O O Si Si Si O O O Si Si Si O O O O O O O Si O O O Si O O Si Si O O Hf Hf O Hf Hf O Hf O O O O O Hf O O O O Hf O O Hf Hf Hf Hf Hf O Hf O O Hf Hf O O O O O O O O Hf O O Hf O Hf O O O O O Hf O O Hf O O O O O Hf O O O O Hf O Hf O O O Hf O Mg Al Al O O O O Mg O O Mg Al O O Al O O Mg", "tags": "111000101010110100111100010011000101110011101011010100111101110001110000212121122211121111122121111122212111222222222221211111122122211121121222111111111111111111", "positions_angstrom": [[6.209, 1.9, 11.95], [1.564, 7.696, 9.899], [7.945, 6.894, 12.126], [3.056, 2.138, 5.142], [9.836, 2.84, 7.434], [6.588, 8.017, 8.391], [9.601, 6.782, 11.912], [6.633, 6.939, 7.187], [2.96, 8.258, 9.282], [5.746, 5.693, 6.699], [4.271, 3.534, 13.336], [9.728, 3.36, 5.88], [9.507, 9.462, 10.228], [0.197, 0.482, 11.898], [7.892, 8.933, 8.237], [3.3, 9.911, 12.949], [4.562, 0.267, 6.309], [6.863, 2.815, 7.374], [6.678, 6.338, 10.993], [8.231, 5.247, 15.158], [3.485, 2.503, 14.266], [6.584, 7.486, 9.879], [1.737, 2.535, 5.975], [1.404, 1.349, 7.051], [3.181, 6.99, 6.554], [0.301, 7.012, 9.161], [0.522, 5.616, 8.384], [4.098, 9.515, 7.176], [9.8, 9.627, 11.824], [5.817, 9.389, 12.228], [2.936, 9.624, 8.327], [5.341, 8.984, 8.065], [10.031, 4.957, 6.005], [-0.127, 8.152, 12.381], [1.696, 6.51, 6.153], [10.157, 1.737, 10.96], [3.82, 8.558, 10.609], [1.288, 3.983, 18.675], [3.284, 7.019, 8.189], [5.412, 4.876, 8.06], [4.301, 9.693, 11.711], [0.485, 1.7, 9.562], [5.758, 3.805, 13.852], [1.871, 3.975, 6.744], [-0.074, 3.226, 11.596], [6.883, 3.196, 5.78], [9.742, 3.994, 12.852], [-0.566, 2.26, 15.466], [3.531, 8.483, 6.053], [8.562, 1.61, 10.814], [0.426, 2.668, 5.02], [4.614, 6.454, 13.27], [5.512, 3.273, 8.175], [0.095, 1.511, 8.007], [10.296, 8.182, 8.147], [7.096, 4.946, 10.438], [9.781, 6.563, 10.34], [-0.142, 5.571, 12.785], [6.562, 4.777, 5.65], [4.287, 0.577, 10.785], [3.979, 3.12, 11.778], [9.337, 9.414, 8.616], [9.449, 0.382, 7.909], [4.343, 6.039, 5.974], [8.344, 2.953, 5.172], [4.904, 2.026, 11.041], [5.516, 2.695, 9.668], [5.231, 6.405, 11.76], [0.892, 5.282, 6.845], [4.426, 1.811, 5.932], [4.299, 2.592, 7.356], [5.72, 2.302, 5.084], [6.634, 1.489, 22.185], [-0.246, 2.608, 18.516], [1.381, 0.346, 22.605], [-0.581, 7.497, 18.582], [3.133, 1.496, 22.185], [6.445, 6.294, 16.981], [8.442, 10.057, 16.714], [1.378, 5.599, 22.613], [-0.37, 2.749, 20.606], [8.381, 8.039, 22.554], [6.648, 9.02, 16.89], [-0.519, 5.91, 17.282], [3.176, 2.393, 18.516], [4.885, 0.346, 22.608], [3.33, 3.654, 16.913], [9.486, 3.277, 16.684], [8.15, 4.16, 12.742], [6.544, 2.522, 18.488], [8.367, 3.587, 18.932], [-0.372, 5.275, 20.798], [3.128, 6.749, 22.183], [1.25, 0.039, 17.247], [8.381, 9.407, 21.076], [4.844, 5.175, 17.421], [6.6, 7.725, 18.455], [4.853, 3.882, 19.008], [8.144, 5.044, 17.056], [8.18, 6.466, 18.777], [8.378, 5.597, 22.616], [-0.37, 1.492, 22.186], [4.882, 9.41, 21.08], [4.897, 1.354, 18.766], [4.88, 5.602, 22.612], [1.378, 6.771, 18.675], [6.921, 0.972, 17.274], [1.433, 1.449, 18.82], [6.633, 0.024, 20.788], [4.88, 2.788, 22.56], [8.382, 2.784, 22.568], [1.38, 9.413, 21.076], [1.377, 8.04, 22.548], [-0.37, 8.001, 20.596], [6.631, 6.746, 22.185], [-0.37, 0.028, 20.79], [8.38, 4.156, 21.093], [6.64, 2.747, 20.607], [4.877, 8.042, 22.554], [-0.216, 8.859, 17.091], [3.131, 8.001, 20.596], [-0.395, 3.093, 14.111], [1.391, 5.481, 16.881], [4.832, 6.577, 18.907], [-0.681, 0.754, 17.811], [5.061, -0.125, 17.227], [3.248, 6.397, 16.915], [6.635, 7.996, 20.598], [3.13, 5.274, 20.8], [3.153, 0.931, 17.023], [3.134, 0.027, 20.792], [4.881, 4.162, 21.09], [1.382, 2.787, 22.56], [4.818, 9.139, 18.831], [0.922, 6.868, 15.357], [6.022, 6.501, 14.101], [-0.371, 6.748, 22.182], [1.817, 9.322, 18.766], [3.135, 7.728, 18.521], [8.379, 0.341, 22.606], [8.365, 9.04, 18.875], [6.632, 5.273, 20.799], [1.378, 4.16, 21.089], [3.132, 2.749, 20.603], [1.851, 5.923, 13.941], [7.043, 4.95, 13.971], [0.048, 8.361, 15.358], [6.41, 3.784, 16.992], [1.618, 4.413, 15.209], [1.459, 9.498, 15.266], [8.435, 9.75, 12.619], [7.169, 0.296, 11.701], [3.409, 7.43, 13.779], [4.128, 9.3, 15.864], [7.351, 8.373, 13.581], [3.066, 9.11, 14.475], [0.986, 1.876, 15.961], [8.805, 8.676, 15.111], [2.426, 2.884, 15.534], [3.642, 5.087, 13.394], [9.024, 0.957, 15.333], [7.415, 3.21, 11.11]]}, "run_times": ["melt and quench of 2 cells with the learned potential PET-MAD, 64 runs (162 atoms): 2,383 to 5,736 s each on 4 vCPUs (AMD EPYC, Intel Xeon).", "r²SCAN relaxation, 128 runs (162 atoms): 90 to 1,083 s each on 16 vCPUs (AMD EPYC, Intel Xeon).", "HSE06 single point, 4 runs (162 atoms): 473 to 665 s each on 16 vCPUs (AMD EPYC, Intel Xeon)."]}